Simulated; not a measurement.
{"formula": "ThWO4(TeO3)", "space_group": "P2_1/c", "property": "orbital make-up of the electronic states", "method": {"name": "r²SCAN, with Löwdin's projections of the states", "program": "our DFT code", "known_error": "In our tests on 61 crystals, our DFT code and VASP agreed within 0.05 eV on a centre and 1 point on a share nine times in ten, but another choice of orbitals often changes a share by 10 to 60% of itself, and typically moves a centre by 0.1 eV, or by 0.3 for an early metal's d and 0.7 for a metal's p."}, "notes": ["Our DFT code projects the states on free atoms' orbitals, made orthogonal by Löwdin's method, and our own script averages over energy, so counts and shares are approximate.", "A shell's centre is the mean energy of the middle 80% of its filled states, over all its element's atoms, and its marks are the means around their 10% and 90% points. Its count includes its share of the bonds, so a formally empty shell has one too.", "What a shell has below the lowest energy that is counted, as in the 2s bands of N, O and F, is left out, so its count can be short.", "Energies are from the valence-band top, and states are counted down to −12 eV, or −17 for Te 5s. A shell may have gaps between its marks, so its centre is a mean and needn't be a level. Weight in a distant band can pull a mark far out, and the centre too.", "The shares of the highest filled and the lowest empty state are means over any states that are degenerate with them. Those within 0.3 eV can differ, since a flatter band nearby can outweigh that state.", "In reality the 5f states of Th are much changed by spin–orbit coupling and by correlation, which are left out, so their figures are only a rough guide.", "The rest of the states lies in shells that aren't named, such as most elements' outer s, or in no orbital, as between the atoms. Most metals' empty p shells aren't projected on, so their neighbours' counts and shares take in part of that weight.", "The d shell of Th is wide enough to take in part of the neighbours' states, so its weight in the filled states can be too high.", "The f shell of Th is empty in the free atom, so its count is mixed in from other states, and its weight in the filled states depends much on the projection.", "r²SCAN puts the empty f levels of Th too low, so their share of the lowest empty states can be too high.", "The remaining notes are on the crystal's structure and ground state.", "In a wide-gap oxide of Ti, V, Nb, Ta, Mo or W, the gap in r²SCAN is typically 0 to 15% below the measured edge of absorption, by our tests."], "structure": {"cell": {"a": 4.129, "b": 8.567, "c": 15.392, "beta": 92.88}, "sites": [["Th", "4e", 0.0037, 0.1373, 0.2752], ["W", "4e", 0.1046, 0.151, 0.5548], ["Te", "4e", 0.4167, 0.575, 0.6074], ["O", "4e", 0.003, 0.0868, 0.4357], ["O", "4e", 0.0078, 0.096, 0.848], ["O", "4e", 0.0281, 0.1477, 0.0405], ["O", "4e", 0.0374, 0.1366, 0.6758], ["O", "4e", 0.4726, 0.6458, 0.9449], ["O", "4e", 0.4909, 0.7333, 0.1688], ["O", "4e", 0.4934, 0.0699, 0.1991]], "relaxed_in": "r²SCAN", "starting_structure": "a measured one from the Crystallography Open Database"}, "values": {"filled_shells": {"Th 6d": {"electrons_per_atom": 1.3, "centre_eV": -3.36, "lower_mark_eV": -5.5, "upper_mark_eV": -1.3}, "Th 5f": {"electrons_per_atom": 0.6, "centre_eV": -2.2, "lower_mark_eV": -4.6, "upper_mark_eV": -0.9}, "W 5d": {"electrons_per_atom": 3.1, "centre_eV": -4.12, "lower_mark_eV": -5.4, "upper_mark_eV": -2.4}, "Te 5s": {"electrons_per_atom": 1.4, "centre_eV": -8.05, "lower_mark_eV": -10.8, "upper_mark_eV": -1.0}, "Te 5p": {"electrons_per_atom": 1.8, "centre_eV": -4.15, "lower_mark_eV": -6.0, "upper_mark_eV": -1.1}, "O 2p": {"electrons_per_atom": 4.8, "centre_eV": -2.46, "lower_mark_eV": -5.1, "upper_mark_eV": -0.7}}, "shares_within_0.3_eV_of_the_valence_band_top_percent": {"O 2p": 81, "Te 5s": 8, "Te 5p": 7, "Th 5f": 1, "Th 6d": 1, "W 5d": 1, "the rest": 2}, "shares_within_0.3_eV_of_the_conduction_band_bottom_percent": {"W 5d": 51, "O 2p": 22, "Te 5p": 14, "Th 5f": 4, "Th 6d": 3, "the rest": 6}, "shares_of_the_highest_filled_state_percent": {"O 2p": 70, "Te 5s": 14, "Te 5p": 11, "Th 5f": 2, "W 5d": 1, "the rest": 3}, "shares_of_the_lowest_empty_state_percent": {"W 5d": 49, "O 2p": 21, "Te 5p": 18, "Th 5f": 3, "Th 6d": 3, "the rest": 6}}, "ground_state": {"method": "r²SCAN", "program": "our DFT code", "energy_above_hull_meV_per_atom": 0, "magnetic_order": "none"}, "notes_on_the_results": {"notes": ["These states are calculated without spin–orbit coupling, which would split Te 5p, Th 5f, Th 6d and W 5d."]}, "run_times": {"this_property": ["Our DFT code, r²SCAN single point with density of states (40 atoms, 54 k-points, 392-point k-mesh for the density of states): 2.2 min on 16 vCPUs (AMD EPYC)."]}}